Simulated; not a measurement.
{"fragment": "IrCl(CO)3", "formula": "IrC3O3Cl", "covered_by": "Cl*, 7 in the cell, or 6.8 a nm²", "face": "Ir(111)", "about": "Part of a network of reactions for the thermal atomic layer deposition of Ir on itself. The slab was cut from the crystal at rev-vdW-DF2's lattice (a = 3.859 Å), and is 11.1 Å thick, with its lowest 67% of atoms held. In rev-vdW-DF2's tests of this slab with Cl, CO and an adatom, a finer k-mesh than the energies' moved an energy of adsorption by up to 0.02 eV (1.0%), a wider cell (where the site was the same) by 0.05 eV (2.3%), and more held layers by 0.06 eV (2.9%), where the percentages are of those energies' mean size.", "method": "Plane-wave PAW DFT in our DFT code. rev-vdW-DF2 made the structures and vibrations, from starts that learned potentials proposed, and r²SCAN+rVV10, optB88-vdW and RPBE are single points on those structures. optB88-vdW is close kin to rev-vdW-DF2, so their agreement shows little. RPBE has no dispersion, so it binds large fragments too weakly, to the slab and to each other. A star marks what is adsorbed. Energies are electronic, with no zero-point energy unless they say so. PET-MAD ran with D3 dispersion. The slab is Ir96, with its lowest 64 atoms held, in a cell of 1.03 nm² by 32.5 Å, with a dipole correction. Its k-mesh is 2×2 shifted for structures and 3×3 shifted for energies, which are extrapolated from a Gaussian smearing of 0.2 eV. Each energy had a search for lower electronic states. rev-vdW-DF2's also tested for a magnet, and the other methods have spin only where it found one. In a bond or a structure the slab's atoms are marked (s) and the layer's (l), and z is from the slab's highest atom under the layer alone. Atoms count as bonded within 1.22 times the sum of their covalent radii plus 0.1 Å, and hollows of different stacking aren't told apart. Wavenumbers are with the slab held still, so by the reduced mass the stretch of a bond to one of its atoms is too low, by up to about half where that atom is much the lighter. The layer is held still too, so the stretch of a heavy atom's bond to one of its light atoms can be several times too low. The layer's copies are spectators, and whatever the equation names is added to them. Every structure has that same count, which stay whole on the slab but are arranged anew, and its energy is taken against the layer alone, as its own search arranged it, which needn't be the lowest way. What is added can squeeze the spectators into the rest of a small cell, which can cost more than on a wide face at this coverage. Only a metal atom that is added, bare or in a complex, may bond to spectators, and not if one of its ligands is their like. Any other bond to one counts as another species, and so as another step. Whether such a layer would form, or last at a process's temperature, isn't tested here.", "the_layer_alone_in_rev-vdW-DF2": {"copies_by_their_bonds": {"Cl to 2 Ir": 4, "Cl to 3 Ir": 2, "Cl to 1 Ir": 1}}, "known_errors": ["Against 9 binding energies of H, O and small molecules on Ru, Rh and Ir, derived from measurements, the mean absolute error was 0.33 eV (29% of the mean size) in rev-vdW-DF2, 0.49 (43%) in r²SCAN+rVV10, 0.33 (29%) in optB88-vdW and 0.29 (25%) in RPBE. In rev-vdW-DF2, all of them were too strong. RPBE's error is mostly that of NH₃ and two alkanes, which it binds too weakly or not at all. In rev-vdW-DF2, 7 differences between them of over 0.2 eV (0.61 on average) were 25% off, and 100% had the right sign. So rev-vdW-DF2 missed our pass mark (0.2 eV and 25%, with differences under 50% off and 85% right in sign). Trends between faces are barely tested. No measured case had a halogen, a precursor or a large ligand, or was on Mo or a compound.", "In all 26 whole reactions that were checked against tabulated enthalpies (of metal halides, carbonyls and RuO₄), all four methods put the way from the gaseous precursor to the film too far uphill, by a mean 1.6 to 1.9 eV a molecule (47% to 57% of the mean size). Their spread doesn't show this error, and how it's shared among the steps is unknown.", "That check is of clean faces. Among spectators only two values were checked, water's binding among O on Ru and CO's barrier to burning among O on Rh (with 0.44 of a layer, against the measured 0.5), and the mean absolute error was 0.18 eV (20% of the mean size) in rev-vdW-DF2, 0.33 (37%) in r²SCAN+rVV10, 0.18 (21%) in optB88-vdW and 0.27 (30%) in RPBE. These are too few for a pass.", "A lower arrangement may exist. A fragment that is no step's reactant has seldom had such a start.", "Of 161 random states and tops on covered faces, a search twice as long from another seed found one lower by over 0.1 eV for 29 (18%), by 1.12 eV at most, and only a higher one for 25. It found one for 1 of the 2 that had none.", "In 14 random cases with no spin in the narrower cells, VASP's r²SCAN+rVV10 gave the saddles' heights over their two ends within 0.008 eV of this program's on average (1.0% of their mean size), and 0.04 eV at worst."], "search": "The learned potential PET-MAD relaxed 56 starts, and then 32 changes to the lowest. The starts brought the free molecule down onto the layer or into a hole in it, or took its poses from the clean face, so a lower form may lie behind a barrier. Some were set aside, as it bonded to a spectator (9 starts); it broke up (2 starts). Another learned potential relaxed the lowest again. DFT relaxed 5 of the proposed structures.", "reaction": "IrCl(CO)3(g) → IrCl(CO)3*", "its_energy_eV": {"covered": {"rev-vdW-DF2": -1.72, "r²SCAN+rVV10": -2.04, "optB88-vdW": -1.72, "RPBE": 0.68, "range": "2.72 eV, 177% of their mean size (0.32 eV without RPBE)", "signs": "differ, but only by RPBE's"}, "clean": {"rev-vdW-DF2": -3.33, "r²SCAN+rVV10": -3.95, "optB88-vdW": -3.24, "RPBE": -1.56}}, "rise_from_the_clean_face_eV": {"rev-vdW-DF2": 1.61, "r²SCAN+rVV10": 1.91, "optB88-vdW": 1.52, "RPBE": 2.24, "range": "0.72 eV, 40% of their mean size (0.39 eV without RPBE)", "signs": "agree"}, "entrance": "PET-MAD pressed the molecule through the layer onto the slab and lifted it off in several ways, and DFT relaxed only the highest point of the lowest one or two, with the height of its centre held and springs that keep its bonds from stretching far, which can raise it. A point whose layer then moved by over 0.8 Å is passed over, so the easiest way in may be lower. It lay 4.2 Å from the slab, and at -0.40 eV against the free molecule in rev-vdW-DF2. So no clear barrier over the gas was seen, but the potential may hide one further in.", "in_rev-vdW-DF2": {"bonded": "Ir to 3 Ir; C to 1 Ir; Cl to 1 Ir", "bonded_on_the_clean_face": "Ir to 3 Ir; C to 1 Ir (×2); Cl to 1 Ir", "bonds_to_the_slab_Å": {"Ir1–Ir(s)": [2.67, 2.71, 2.81], "C2–Ir(s)": [1.97], "Cl8–Ir(s)": [2.38]}, "own_bonds_Å": {"Ir1–C2": 2.11, "C2–O3": 1.18, "Ir1–C4": 1.93, "C4–O5": 1.15, "Ir1–C6": 1.91, "C6–O7": 1.15, "Ir1–Cl8": 2.48}, "bader_charge_e": -0.03, "bader_charges_e": {"Ir1": 0.6, "C2": 0.84, "O3": -1.08, "C4": 1.04, "O5": -1.07, "C6": 1.03, "O7": -1.07, "Cl8": -0.31}, "work_function_eV": {"the_layer_alone": 5.58, "with_it": 5.77}, "wavenumbers_cm-1": "62 67 79 93 103 109 113 130 135 234 240 268 365 379 410 417 434 446 478 491 548 1806 2013 2055", "to_the_nearest_spectators_Å": ["C4–Cl(l) 2.76", "O3–Cl(l) 2.87", "Cl8–Cl(l) 2.89"], "structure_Å": "Ir1 0.00 0.00 2.19; C2 -1.92 0.86 2.09; O3 -2.69 1.01 2.97; C4 0.64 1.15 3.60; O5 1.06 1.63 4.55; C6 -0.75 -1.16 3.51; O7 -1.22 -1.76 4.37; Cl8 2.18 -1.16 2.30; Ir(s) -0.27 -1.34 -0.11; Ir(s) -1.66 0.98 0.14; Ir(s) 1.09 0.98 -0.09; Ir(s) 2.44 -1.36 -0.06; Cl(l) -0.25 3.42 2.30; Cl(l) -4.31 3.14 1.93; Cl(l) 3.80 -3.56 2.28"}, "doubts": ["Some of these results are doubtful; see the notes after them."], "notes_on_the_results": {"doubts": ["On PET-MAD 22 of 64 starts of IrCl(CO)3* on the clean face broke up, so it may split as it lands. Its state is only the lowest that stayed whole."]}, "run_times": ["a search for a fragment's layers with the learned potential PET-MAD (112 atoms): 2,053 s on 16 vCPUs (AMD EPYC).", "anneals by molecular dynamics, and relaxations with a learned potential, and not DFT (103 atoms): 109 s on one shared H100.", "relaxations with a learned potential, and not DFT, 2 runs (103 to 111 atoms): 1 s each on one shared H100.", "rev-vdW-DF2 relaxation of a slab in our DFT code, 10 runs (103 to 111 atoms): 81 to 541 s each on 16 vCPUs (AMD EPYC, Intel Xeon).", "rev-vdW-DF2 single point on a slab in our DFT code, with a search for lower electronic states, 5 runs (103 to 111 atoms): 65 to 1,186 s each on 16 vCPUs (AMD EPYC, Intel Xeon).", "a search for a fragment's poses with the learned potential PET-MAD (104 atoms): 757 s on 16 vCPUs (AMD EPYC).", "a search for a fragment's poses among spectators with the learned potential PET-MAD (111 atoms): 1,052 s on 16 vCPUs (Intel Xeon).", "r²SCAN+rVV10 single point on a slab in our DFT code, with a search for lower electronic states, 3 runs (103 to 111 atoms): 382 to 634 s each on 16 vCPUs (AMD EPYC, Intel Xeon).", "optB88-vdW single point on a slab in our DFT code, with a search for lower electronic states, 3 runs (103 to 111 atoms): 137 to 199 s each on 16 vCPUs (AMD EPYC, Intel Xeon).", "RPBE single point on a slab in our DFT code, with a search for lower electronic states, 3 runs (103 to 111 atoms): 70 to 141 s each on 16 vCPUs (AMD EPYC, Intel Xeon).", "rev-vdW-DF2 force constants of an adsorbate by finite differences in our DFT code, 2 runs (111 atoms): 747 to 1,331 s each on 16 vCPUs (AMD EPYC, Intel Xeon).", "rev-vdW-DF2 relaxation with a molecule's height held in our DFT code, with the learned potential PET-MAD choosing the steps, 2 runs (111 atoms): 398 to 780 s each on 16 vCPUs (AMD EPYC, Intel Xeon)."]}